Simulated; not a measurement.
{"formula": "BiF3", "space_group": "P-3c1", "property": "surface energy and band edges", "of": {"face": "(1 0 -1 0)", "termination": "F, with BiF at 0.22 Å, F at 0.39 Å, F at 1.89 Å and BiF at 2.29 Å beneath it as cut"}, "method": {"name": "r²SCAN on a slab, with HSE06 for the band edges that are marked so", "program": "dft", "known_error": "In our tests on ten faces, ionisation energies were on average 0.4 eV off in HSE06 and 0.8 in r²SCAN, and up to 1.1 and 1.7 too low (MgO), and seven faces' affinities 0.3 and 0.4 eV off on average, and up to 0.9 and 1.2; the surface energy is untested."}, "notes": ["The band edges are the crystal's own, and leave out the face's states in the gap.", "The cut breaks 23.8 Bi–F (2.36 to 2.54 Å) bonds per nm², for the two new faces together.", "The slab is bare and stoichiometric. A learned potential (PET-OMat) chose its cut and starting positions, from which r²SCAN relaxed it, with its middle held. A reconstruction may have been missed.", "The remaining notes are on the crystal's structure and ground state.", "Without spin–orbit coupling, the gap in r²SCAN of a compound of Pb, Bi or Po can be far wider than the real one, as it is in PbTe and Bi₂Te₃.", "With spin–orbit coupling a gap in r²SCAN is usually too narrow, so it needn't be nearer the real one than the gap without."], "caution": "Some of these results are doubtful; see the notes after them.", "structure": {"cell": {"a": 7.042, "c": 7.173}, "sites": [["Bi", "6f", 0.3456, 0, 0.25], ["F", "2a", 0, 0, 0.25], ["F", "4d", "1/3", "2/3", 0.1811], ["F", "12g", 0.0644, 0.3749, 0.9203]], "relaxed_in": "r²SCAN", "starting_structure": "a calculated one from the Materials Cloud three-dimensional crystals database, as copied in the data set Massive Atomic Diversity", "slab": {"atoms": 72, "thickness_A": 18.3, "surface_cell": {"a": 7.04, "b": 7.17, "gamma": 90.0}}}, "values": {"surface_energy_J_per_m2": 0.52, "ionisation_energy_eV": 7.94, "electron_affinity_eV": 2.0, "ionisation_energy_hse06_eV": 8.61, "electron_affinity_hse06_eV": 1.75, "gap_at_face_eV": 5.42, "filled_surface_states_above_valence_top_eV": 0.12, "empty_surface_states_below_conduction_bottom_eV": 0.39, "tensile_surface_stress_averaged_over_directions_N_per_m": 0.6, "outer_atoms_move_out_from_slab_middle_A": {"F": 0.38}}, "ground_state": {"method": "r²SCAN", "program": "dft", "energy_above_hull_meV_per_atom": 11, "magnetic_order": "none"}, "notes_on_the_results": {"notes": ["Relaxing forms new Bi–F bonds of 2.32 Å in place of severed ones.", "The surface stress isn't converged with thickness: a thinner slab gives 0.9 N/m.", "The values leave out spin–orbit coupling, which takes the crystal's gap from 5.93 to 4.80 eV, and can move both band edges.", "The remaining notes are on the crystal's structure and ground state.", "The crystal lies 11 meV per atom above another structure of this formula, in space group Pnma."]}, "run_times": {"this_property": ["The learned potential PET-OMat, first guess at the structure, which DFT may not use (24 atoms): 7 s on 4 vCPUs (Intel Xeon).", "The learned potential PET-OMat, screening and relaxations of candidate slabs, 3 runs (at most 128 atoms): from 71 s (1 face) to 8.8 min (12 faces) on 16 vCPUs, summing to 13 min.", "r²SCAN relaxation in a fixed cell, 6 runs (cell with vacuum): from 14 s (48 atoms, 9 k-points, 5 steps) to 2.0 min (120 atoms, 6 k-points, 11 steps) on 16 vCPUs (AMD EPYC), summing to 4.7 min.", "r²SCAN single point, 5 runs: from 11 s (24 atoms, 36 k-points) to 25 s (48 atoms, 4 k-points, cell with vacuum) on 4 vCPUs (AMD EPYC), summing to 88 s.", "r²SCAN single point, 6 runs (cell with vacuum): from 12 s (48 atoms, 9 k-points) to 53 s (120 atoms, 6 k-points) on 16 vCPUs (AMD EPYC), summing to 2.2 min.", "r²SCAN single point with band energies, 3 runs (cell with vacuum): from 25 s (72 atoms, 9 k-points, bands at 8 k-points) to 2.1 min (120 atoms, 6 k-points, bands at 17 k-points) on 16 vCPUs (AMD EPYC), summing to 3.1 min.", "r²SCAN single point with band energies, 2 runs (24 atoms, bands at 1 k-point): 8 s (18 k-points) and 8 s (3×3×3 k-mesh) on 4 vCPUs (AMD EPYC).", "HSE06 single point with band energies (24 atoms, 18 k-points, bands at 4 k-points): 28 s on 16 vCPUs (AMD EPYC).", "HSE06 single point, 2 runs (4 k-points, cell with vacuum): 47 s (48 atoms) and 95 s (72 atoms) on 16 vCPUs (AMD EPYC).", "Together these used 6.9 vCPU-hours.", "These runs were for 3 cuts of its faces together."]}}